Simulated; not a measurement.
{"formula": "Zr5Ga3O", "space_group": "P6_3/mcm", "property": "phonon-limited electrical resistivity", "method": {"name": "Harmonic phonons and their coupling to the electrons by linear response in r²SCAN, without spin–orbit coupling, and then the Boltzmann equation, whose result our own script scales to the converged plasma energy", "program": "dft", "known_error": "In our tests it gave 0.35 to 1.6 times the measured resistivities of 37 compounds, and typically 0.85 times."}, "notes": ["The mesh of phonons stands for a supercell 11 Å wide. The electrons' smearing of 0.4 eV, with which the phonons were calculated, can hide a weak charge-density wave. For the sums over the Fermi surface, the phonons and their coupling were interpolated onto a much denser mesh.", "The resistivity that is given without an axis is the inverse of the conductivity's mean over directions, the mean free path is a mean too, and the plasma energy a root mean square.", "In our tests on 20 superconductors, λ in r²SCAN was typically 1.5 times the value inferred from experiment."], "caution": "Some of these results are doubtful; see the notes after them.", "values": {"resistivity_300K_microohm_cm": 140, "resistivity_by_axis_300K_microohm_cm": {"a": 180, "c": 94}, "resistivity_rise_300K_percent_per_K": 0.36, "resistivity_77K_microohm_cm": 24, "resistivity_of_8nm_wire_along_best_of_three_axes_300K_microohm_cm": 110, "current_weighted_mean_free_path_300K_nm": 2.3, "drude_lifetime_300K_fs": 6.1, "electronic_thermal_conductivity_by_wiedemann_franz_300K_W_per_m_K": 5.3, "plasma_energy_eV": 2.4, "plasma_energy_by_axis_eV": {"a": 2.1, "c": 2.9}, "root_mean_square_fermi_speed_1e6_m_per_s": 0.25, "states_of_both_spins_at_fermi_level_per_eV_per_atom": 0.62, "electron_phonon_coupling_lambda": 0.83, "transport_electron_phonon_coupling": 0.83, "phonon_energy_below_which_half_of_the_transport_coupling_lies_meV": 12, "phonon_energy_below_which_half_of_the_resistivity_at_77K_lies_meV": 9.7}, "structure": {"cell": {"a": 8.041, "c": 5.711}, "sites": [["Zr", "4d", "1/3", "2/3", 0], ["Zr", "6g", 0.2343, 0, 0.25], ["Ga", "6g", 0.6, 0, 0.25], ["O", "2b", 0, 0, 0]], "relaxed_in": "r²SCAN", "starting_structure": "a guess, made by putting other elements into another crystal's structure, and relaxing or resizing it with learned potentials"}, "ground_state": {"method": "r²SCAN", "program": "dft", "energy_above_hull_meV_per_atom": 0, "magnetic_order": "none"}, "notes_on_the_results": {"notes": ["The density of states is averaged over much less than 0.1 eV, and a mean over that range differs from it.", "In μΩ cm, the resistivity is 1207 times the transport coupling, λ_tr, over the square of the plasma energy in eV, times 0.96 for how fully 300 K excites the phonons, and times 0.84 for the rest: the current favours the states that scatter least, and the bands change within kT of the Fermi level. The rise with temperature and the value at 77 K are by Ziman's formula, which at 77 K lay 10 to 80% above the full Boltzmann equation in our tests.", "The mean free path is so short that a real crystal's resistivity would begin to saturate, below the value given. The wire is a square one along c, the best of three directions at right angles, whose walls scatter every electron diffusely. Wires in other directions may differ: in our two tests on cubic metals, they gave up to 7% more in NiAl, and about twice as much in ReO₃.", "The mean free path isn't scaled to the converged plasma energy, and its convergence with the mesh for the Fermi surface wasn't checked. With an eighth of the points on the mesh for the Fermi surface, the resistivity comes out 1% lower, and changes by up to 2% along single directions, and the wire's differs by 1%. The full mesh's density of states is within 3% of the converged one. The phonons' own mesh wasn't refined."]}, "run_times": {"this_property": ["r²SCAN single point, 2 runs (18 atoms): 13 s (36 k-points) and 36 s (324 k-points) on 4 vCPUs (Intel Xeon).", "r²SCAN relaxation (18 atoms, 175 k-points, 4 steps): 14 s on 16 vCPUs (Intel Xeon).", "r²SCAN DFPT electron–phonon coupling with its ground state, Boltzmann resistivity and Eliashberg equations (18 atoms, 6×6×6 k-mesh, 2×2×2 q-mesh, 14×14×14 fine k- and q-mesh): 37 min on 60 vCPUs (Intel Xeon).", "Together these used 37 vCPU-hours."]}}